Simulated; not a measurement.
{"formula": "HgSe", "space_group": "F-43m", "property": "the formation energy and the cohesive energy", "method": {"name": "the RPA on formation and cohesion, starting from the crystal as relaxed in r²SCAN+rVV10", "program": "VASP 6.6.1", "as_run": ["VASP calculated the energy by the RPA, with exact exchange, on r²SCAN's orbitals, for the structure that r²SCAN+rVV10 relaxed, and moved no atom."], "by_quantity": ["formation energy, cohesive energy: RPA"], "in_general": "Exact exchange plus correlation in the random-phase approximation (RPA), on r²SCAN's orbitals, for the relaxed crystal, its elements and most free atoms, without vibrations. It takes metals and magnets. In our tests it missed 41 measured formation enthalpies by 0.05 eV per atom on average, and r²SCAN by 0.07. Twelve light insulators' cohesive energies were 0.1 to 0.4 eV per atom below the measurements in Goldzak et al. (2022). VASP gives the exchange and correlation energies. In a second check, our DFT code repeats them for the crystal and most elements, but no free atom. Our own scripts combine and extrapolate runs with several cutoffs, k-meshes, boxes and frozen cores.", "caveats": ["The error is judged from the changes with the k-mesh and from tests against a second program. The cohesive energy's error also has an allowance for the free atoms, which is largest, and partly a guess, for an open d shell. Both errors leave out the RPA's own error.", "The RPA's orbitals, r²SCAN's and not PBEsol's, were chosen here partly because they matched measured energies and volumes slightly better, in tests that may have included this crystal."]}, "notes": ["VASP calculated the energy by the RPA, with exact exchange, on r²SCAN's orbitals, for the structure that r²SCAN+rVV10 relaxed, and moved no atom.", "The error is judged from the changes with the k-mesh and from tests against a second program. The cohesive energy's error also has an allowance for the free atoms, which is largest, and partly a guess, for an open d shell. Both errors leave out the RPA's own error. Between two forms of one formula the elements cancel, which usually leaves an error of 0.01 to 0.025 eV per atom. The calculations went as far as 216 k-points for HgSe."], "values": {"formation_energy_by_the_RPA_in_eV_per_atom": -0.23, "cohesive_energy_by_the_RPA_in_eV_per_atom": 1.61}, "structure": {"cell": {"a": 6.144}, "sites": [["Hg", "4a", 0, 0, 0], ["Se", "4c", 0.25, 0.25, 0.25]], "relaxed_in": "r²SCAN+rVV10", "starting_structure": "a measured one from the Crystallography Open Database"}, "notes_on_the_results": {"notes": ["Formation energy by the RPA: −0.23 ± 0.03 eV per atom, from solid Hg (space group R-3m) and trigonal Se (space group P3_121), whose energies were found beforehand. Solid Hg and Se are as r²SCAN+rVV10 relaxed them.", "r²SCAN+rVV10 itself gives a formation energy of −0.229 eV per atom.", "Cohesive energy by the RPA: 1.61 ± 0.07 eV per atom, from free atoms, without zero-point motion. For comparison, it gives 0.40 for solid Hg and 2.37 for trigonal Se, in eV per atom.", "r²SCAN+rVV10 itself gives a cohesive energy of 1.95 eV per atom. On the same structure as the RPA, exact exchange alone gives 0.4 eV per atom."], "on_the_method": {"uncertainty_of_the_calculation": {"formation energy": "0.03 eV per atom", "cohesive energy": "0.07 eV per atom"}}}, "run_times": {"this_calculation": ["Choice of k-meshes: 1 s on 4 vCPUs (AMD EPYC).", "VASP, r²SCAN ground state (2 atoms, 18×18×18 k-mesh): 46 s on 16 vCPUs (AMD EPYC).", "VASP, RPA@r²SCAN total energy with its ground state (2 atoms, 32 k-points, 400 eV cutoff, all bands, 267 eV response cutoff): 4.4 min on 16 vCPUs (AMD EPYC).", "VASP, EXX@r²SCAN energy with its ground state, 2 runs (2 atoms, 32 k-points): 23 to 35 s each on 16 vCPUs (Intel Xeon).", "VASP, RPA@r²SCAN total energy at reduced cutoffs with its ground state, 3 runs (2 atoms, 320 eV cutoff, bands to 148 eV, 101 eV response cutoff): from 37 s (32 k-points) to 3.7 min (6×6×6 k-mesh) on 16 vCPUs, summing to 6.8 min.", "Together these used 3.4 vCPU-hours."]}}